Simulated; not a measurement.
{"material": "amorphous Mg₀.₆La₀.₄O₁.₂ on monolayer MoSe₂", "family": "amorphous insulators on monolayer channels", "design": {"channel": "MoSe2", "host": "Mg", "guest": "La", "share": 0.4, "nitrogen": 0}, "what": "one periodic stack of amorphous Mg₀.₆La₀.₄O₁.₂ and monolayer MoSe₂, with two interfaces", "formula": "La24Mg36Mo12H8O76Se24", "method": "A stack is periodic, with one perfect trigonal prismatic sheet of 12 formula units between the two faces of a film of the insulator. The film was melted and quenched alone by the learned potential PET-MAD, with every mass set to 25 u, and four hydrogens on each face, which extra anions balance (two H₂O in an oxide). Restraints kept it within 21 Å, the anions apart, and each hydrogen on an anion near its face. That potential, with D3's dispersion, laid the sheet on the film and set the stack's height. Then r²SCAN+rVV10 relaxed its atoms for up to about eight steps at Γ, and r²SCAN at one other k-point lined up the sheet and the film's middle by the potentials at their atoms. The insulator's edges are medians over 6 cells of the glass alone, which PET-MAD quenched and r²SCAN relaxed. They are from PBE0 with 1/ε∞ of exact exchange, in one snapshot of PET-MAD's zero-point and 300 K vibrations. The sheet is cut from the 2H crystal, as r²SCAN+rVV10 relaxes that. Its edges are the free sheet's in HSE06, each moved as spin–orbit coupling moves r²SCAN's. The code is our DFT code, but for the crystal, the spin–orbit shifts and the glass's ε∞, which are VASP's.", "check_against_measurements": {"summary": "This method failed its check, against 20 barriers for holes by photoemission on MoS₂ and WS₂ of one or more layers. A change of insulator was 1.31 eV off (root mean square), where 0.5 was allowed and predicting no change gives 1.28. The values were 1.0 eV off, and the worst, one each of TiO₂ and ZnO, 2.5 eV. Three changes of channel on silica were 0.95 eV off, against 0.57. Six conduction edges by internal photoemission were from 0.4 eV too low to 1.4 eV too high. These figures are from before hydrogen was tethered to the anions in the melt. The channel's gap, which the barrier for electrons subtracts, is unchecked, as are the density, the permittivity and the bonds.", "properties": {}}, "caveats": ["The barriers rest on the dipoles of the film's faces, which the potential and the assumed amount of hydrogen set, and the standard errors leave that out. The potential feels no long-range field, and nothing keeps a film unpolarised. So a stack's barriers are for the film's middle, between faces whose own can differ by 2 eV. An insulator that is grown on a sheet may meet it quite differently, and its screening of the sheet's gap isn't included.", "A stack has a gap if r²SCAN gives it over 0.3 eV at its one k-point. The others are averaged in, and the mean is unsound if they are the majority.", "By our own rule, a cell is partly crystallised if its cations' strongest Bragg peak is over half a perfect crystal's. Glassy ones have 0.15 to 0.4 of it, and some lie between.", "The hybrid's gaps of these glasses can miss those of real films by about 2 eV either way. Silica's is 9.9 eV against a measured 8.9 (Afanas'ev and Stesmans, 2000).", "The quick quench leaves defects in some films, such as molecules of water, or silicon with under four anions."], "this_stack": {"electron_barrier_ev": 3.227, "hole_barrier_ev": 0.365, "r2scan_gap_at_one_k_point_ev": 0.757}, "mean_of_all_stacks": {"electron_barrier_ev": 3.105, "hole_barrier_ev": 0.489, "percent_with_a_gap": 100.0}, "partly_crystallised": false, "strongest_bragg_peak_of_the_cations": 0.205, "closest_pair_across_without_hydrogen": {"atoms": "Se–O", "angstrom": 2.68}, "hydrogens_on_no_anion": 0, "oxygens_with_two_or_more_hydrogens": 0, "quench_ps": 15.3, "structure_from_learned_potential": {"lattice_angstrom": [[11.46, 0.0, 0.0], [-5.73, 9.924, 0.0], [0.0, 0.0, 26.082]], "sites_fractional": [["Mo", 0.1899, 0.6705, 0.0627], ["Se", 0.8572, 0.3387, 0.9978], ["Se", 0.8574, 0.3372, 0.1254], ["Mo", 0.3586, 0.005, 0.0624], ["Se", 0.0241, 0.6713, 0.9994], ["Se", 0.0235, 0.6714, 0.1261], ["Mo", 0.193, 0.173, 0.0617], ["Se", 0.8588, 0.8384, 0.9978], ["Se", 0.8559, 0.8388, 0.1248], ["Mo", 0.3562, 0.5045, 0.0612], ["Se", 0.0259, 0.1724, 0.9979], ["Se", 0.0269, 0.1732, 0.1231], ["Mo", 0.5227, 0.8352, 0.0613], ["Se", 0.1901, 0.5058, 0.9981], ["Se", 0.1903, 0.5041, 0.1257], ["Mo", 0.5253, 0.3376, 0.062], ["Se", 0.1905, 0.0047, 0.9996], ["Se", 0.1913, 0.0053, 0.1253], ["Mo", 0.6905, 0.6704, 0.0609], ["Se", 0.3597, 0.3397, 0.9989], ["Se", 0.3587, 0.3392, 0.1251], ["Mo", 0.8585, 0.0053, 0.0609], ["Se", 0.5236, 0.6705, 0.9972], ["Se", 0.5232, 0.6685, 0.1233], ["Mo", 0.6904, 0.1726, 0.0614], ["Se", 0.3567, 0.8369, 0.9991], ["Se", 0.3586, 0.8377, 0.1258], ["Mo", 0.8578, 0.5043, 0.0623], ["Se", 0.5231, 0.1705, 0.9981], ["Se", 0.525, 0.1716, 0.1257], ["Mo", 0.0236, 0.8373, 0.0625], ["Se", 0.6918, 0.5037, 0.998], ["Se", 0.6907, 0.5054, 0.1253], ["Mo", 0.0245, 0.3398, 0.0612], ["Se", 0.6903, 0.0042, 0.998], ["Se", 0.6891, 0.0033, 0.123], ["O", 0.7769, 0.6926, 0.5131], ["O", 0.6437, 0.3305, 0.3585], ["La", 0.8015, 0.6983, 0.6619], ["La", 0.7614, 0.3958, 0.8588], ["O", 0.0379, 0.2085, 0.7413], ["O", 0.9857, 0.9409, 0.7141], ["O", 0.7752, 0.6503, 0.3719], ["O", 0.0209, 0.177, 0.3287], ["Mg", 0.0605, 0.3296, 0.6775], ["La", 0.9881, 0.3257, 0.2756], ["O", 0.6997, 0.6345, 0.7416], ["O", 0.6422, 0.8247, 0.6596], ["O", 0.1783, 0.6127, 0.5232], ["Mg", 0.0678, 0.5684, 0.8154], ["Mg", 0.8106, 0.3272, 0.3634], ["O", 0.2797, 0.2017, 0.8871], ["O", 0.8811, 0.4744, 0.7822], ["La", 0.4773, 0.9008, 0.6368], ["O", 0.0904, 0.4942, 0.6379], ["Mg", 0.9437, 0.3012, 0.775], ["O", 0.1846, 0.7835, 0.3624], ["O", 0.1632, 0.7503, 0.7882], ["O", 0.1383, 0.4528, 0.789], ["O", 0.0105, 0.7748, 0.457], ["O", 0.5713, 0.2991, 0.726], ["La", 0.9725, 0.9785, 0.2619], ["O", 0.7687, 0.9365, 0.4059], ["O", 0.0125, 0.4455, 0.3576], ["O", 0.3763, 0.0075, 0.7057], ["Mg", 0.2479, 0.8101, 0.7228], ["O", 0.8192, 0.4792, 0.6507], ["Mg", 0.0292, 0.2956, 0.4055], ["La", 0.399, 0.4028, 0.6027], ["O", 0.0356, 0.1263, 0.4386], ["O", 0.2845, 0.8949, 0.4887], ["O", 0.6008, 0.1527, 0.4925], ["O", 0.4038, 0.6091, 0.5911], ["Mg", 0.4059, 0.6029, 0.2672], ["Mg", 0.3707, 0.8499, 0.3386], ["O", 0.3017, 0.6595, 0.4229], ["O", 0.7905, 0.2232, 0.8286], ["Mg", 0.718, 0.0504, 0.3666], ["O", 0.2678, 0.413, 0.6794], ["Mg", 0.9518, 0.0182, 0.3767], ["O", 0.2383, 0.3372, 0.5301], ["La", 0.47, 0.8815, 0.4647], ["La", 0.9708, 0.6992, 0.3155], ["La", 0.9657, 0.7599, 0.7792], ["O", 0.2876, 0.2157, 0.7755], ["O", 0.0667, 0.9528, 0.8185], ["O", 0.0357, 0.9314, 0.3419], ["Mg", 0.9538, 0.0551, 0.573], ["Mg", 0.4038, 0.1384, 0.7621], ["Mg", 0.1917, 0.7729, 0.5489], ["Mg", 0.0153, 0.6104, 0.6408], ["Mg", 0.2898, 0.0302, 0.2818], ["Mg", 0.969, 0.822, 0.5289], ["La", 0.193, 0.9591, 0.4133], ["Mg", 0.8117, 0.2983, 0.6318], ["O", 0.2913, 0.9052, 0.6005], ["O", 0.3544, 0.1333, 0.3475], ["O", 0.9175, 0.4954, 0.2635], ["Mg", 0.2982, 0.8217, 0.8424], ["Mg", 0.4947, 0.1776, 0.6657], ["O", 0.0077, 0.7137, 0.5795], ["Mg", 0.1664, 0.1664, 0.4931], ["La", 0.6373, 0.7645, 0.5583], ["Mg", 0.8495, 0.0659, 0.4606], ["O", 0.2312, 0.1573, 0.2532], ["O", 0.0967, 0.0204, 0.5448], ["La", 0.6161, 0.9636, 0.2493], ["Mg", 0.6865, 0.1092, 0.5519], ["O", 0.3544, 0.7299, 0.697], ["O", 0.5445, 0.7202, 0.4712], ["Mg", 0.386, 0.3318, 0.8364], ["La", 0.5403, 0.3043, 0.4415], ["O", 0.7292, 0.8892, 0.3031], ["La", 0.1406, 0.9607, 0.6401], ["O", 0.886, 0.8876, 0.6111], ["O", 0.4124, 0.4929, 0.7931], ["O", 0.7912, 0.4624, 0.4618], ["O", 0.8189, 0.1994, 0.4161], ["O", 0.6337, 0.5724, 0.6077], ["Mg", 0.0921, 0.0824, 0.767], ["Mg", 0.231, 0.0254, 0.8581], ["La", 0.8483, 0.0298, 0.688], ["O", 0.8547, 0.7514, 0.2554], ["La", 0.5409, 0.7248, 0.7405], ["Mg", 0.6733, 0.7133, 0.2586], ["O", 0.2032, 0.8661, 0.8955], ["Mg", 0.7759, 0.3892, 0.7204], ["O", 0.2164, 0.6265, 0.8723], ["La", 0.2897, 0.308, 0.3328], ["O", 0.5256, 0.3553, 0.5325], ["O", 0.2256, 0.4507, 0.2844], ["Mg", 0.3142, 0.5799, 0.8229], ["O", 0.5416, 0.75, 0.2255], ["O", 0.8591, 0.2757, 0.7033], ["Mg", 0.5387, 0.1386, 0.3337], ["La", 0.0867, 0.6094, 0.4446], ["O", 0.0673, 0.7574, 0.6897], ["O", 0.4085, 0.7073, 0.326], ["La", 0.6006, 0.0249, 0.8099], ["O", 0.2249, 0.4015, 0.3931], ["Mg", 0.2316, 0.5557, 0.3532], ["O", 0.8301, 0.3173, 0.5559], ["O", 0.3177, 0.1559, 0.4649], ["O", 0.8092, 0.0401, 0.531], ["O", 0.4369, 0.9902, 0.2815], ["O", 0.3535, 0.1775, 0.6231], ["La", 0.7507, 0.4927, 0.5543], ["La", 0.6054, 0.7278, 0.3757], ["La", 0.3543, 0.509, 0.4644], ["O", 0.6913, 0.9491, 0.755], ["O", 0.1325, 0.8726, 0.2533], ["O", 0.5757, 0.3832, 0.8321], ["La", 0.3952, 0.1014, 0.5424], ["O", 0.6193, 0.1438, 0.6226], ["O", 0.9524, 0.6209, 0.8637], ["Mg", 0.2843, 0.5775, 0.6506], ["Mg", 0.5682, 0.4523, 0.7643], ["O", 0.538, 0.5502, 0.2965], ["Mg", 0.8187, 0.648, 0.4447], ["La", 0.0734, 0.3964, 0.5542], ["Mg", 0.625, 0.4856, 0.3441], ["O", 0.7381, 0.1743, 0.3106], ["O", 0.8674, 0.1091, 0.2261], ["O", 0.4952, 0.465, 0.4025], ["Mg", 0.8129, 0.3031, 0.4775], ["O", 0.523, 0.9844, 0.3813], ["O", 0.5379, 0.9138, 0.5525], ["O", 0.9786, 0.1958, 0.6218], ["O", 0.4437, 0.783, 0.8136], ["O", 0.0155, 0.3856, 0.4696], ["Mg", 0.2382, 0.3617, 0.7528], ["O", 0.398, 0.0298, 0.8223], ["H", 0.8788, 0.1207, 0.1895], ["H", 0.2577, 0.1946, 0.2193], ["H", 0.87, 0.4939, 0.2328], ["H", 0.1347, 0.8361, 0.2204], ["H", 0.2822, 0.2168, 0.9233], ["H", 0.1968, 0.6093, 0.9081], ["H", 0.2286, 0.8685, 0.9305], ["H", 0.0121, 0.6896, 0.8877]]}, "structure_after_r2scan": {"lattice_angstrom": [[11.46, 0.0, 0.0], [-5.73, 9.924, 0.0], [0.0, 0.0, 26.082]], "sites_fractional": [["Mo", 0.2377, 0.6734, 0.0613], ["Se", 0.9057, 0.3414, 0.9967], ["Se", 0.9037, 0.3395, 0.1246], ["Mo", 0.4054, 0.0072, 0.0606], ["Se", 0.0711, 0.6736, 0.9977], ["Se", 0.0715, 0.6739, 0.1252], ["Mo", 0.2398, 0.1758, 0.0617], ["Se", 0.9071, 0.8407, 0.9962], ["Se", 0.9042, 0.8405, 0.1244], ["Mo", 0.4068, 0.5078, 0.0611], ["Se", 0.0726, 0.1749, 0.9976], ["Se", 0.0709, 0.1728, 0.1244], ["Mo", 0.5691, 0.8358, 0.0593], ["Se", 0.2387, 0.5068, 0.9976], ["Se", 0.2392, 0.5073, 0.1251], ["Mo", 0.5722, 0.3403, 0.0611], ["Se", 0.2378, 0.0102, 0.9987], ["Se", 0.24, 0.0077, 0.1251], ["Mo", 0.7387, 0.6741, 0.0596], ["Se", 0.4063, 0.3414, 0.9977], ["Se", 0.4072, 0.3419, 0.1255], ["Mo", 0.9047, 0.0058, 0.0599], ["Se", 0.571, 0.6709, 0.9956], ["Se", 0.5731, 0.674, 0.1243], ["Mo", 0.7378, 0.1735, 0.0599], ["Se", 0.4028, 0.8386, 0.9966], ["Se", 0.4061, 0.84, 0.1243], ["Mo", 0.9053, 0.507, 0.0612], ["Se", 0.5713, 0.1741, 0.9964], ["Se", 0.5724, 0.1729, 0.1245], ["Mo", 0.072, 0.8408, 0.0612], ["Se", 0.7389, 0.5059, 0.9968], ["Se", 0.7385, 0.5085, 0.1246], ["Mo", 0.0713, 0.3407, 0.0611], ["Se", 0.7372, 0.0055, 0.996], ["Se", 0.7328, 0.0015, 0.1218], ["O", 0.7702, 0.6956, 0.5136], ["O", 0.6257, 0.3306, 0.3584], ["La", 0.7873, 0.6945, 0.665], ["La", 0.7541, 0.3991, 0.8581], ["O", 0.0317, 0.2042, 0.7439], ["O", 0.97, 0.9337, 0.7214], ["O", 0.7565, 0.6511, 0.3701], ["O", 0.0028, 0.1782, 0.3306], ["Mg", 0.0505, 0.3288, 0.6783], ["La", 0.9676, 0.3286, 0.2781], ["O", 0.6842, 0.6349, 0.7451], ["O", 0.6314, 0.8282, 0.6638], ["O", 0.1972, 0.6135, 0.5162], ["Mg", 0.0554, 0.5669, 0.8145], ["Mg", 0.7927, 0.33, 0.3672], ["O", 0.2825, 0.1974, 0.8939], ["O", 0.8668, 0.4845, 0.7825], ["La", 0.4664, 0.9014, 0.6384], ["O", 0.0822, 0.4942, 0.6373], ["Mg", 0.9352, 0.2931, 0.7768], ["O", 0.1686, 0.7855, 0.3578], ["O", 0.1521, 0.7505, 0.7883], ["O", 0.1248, 0.4489, 0.7903], ["O", 0.996, 0.7708, 0.4517], ["O", 0.5613, 0.298, 0.7276], ["La", 0.9596, 0.9812, 0.2616], ["O", 0.7515, 0.9347, 0.4051], ["O", 0.9927, 0.4537, 0.3575], ["O", 0.3519, 0.0054, 0.7046], ["Mg", 0.2306, 0.8059, 0.7215], ["O", 0.8076, 0.4752, 0.6505], ["Mg", 0.0133, 0.2955, 0.4063], ["La", 0.3884, 0.4024, 0.6013], ["O", 0.0215, 0.1247, 0.4391], ["O", 0.2682, 0.8869, 0.4866], ["O", 0.5865, 0.1494, 0.4928], ["O", 0.3953, 0.611, 0.5931], ["Mg", 0.39, 0.5979, 0.2627], ["Mg", 0.3571, 0.8495, 0.3386], ["O", 0.3035, 0.677, 0.4139], ["O", 0.7881, 0.2263, 0.8315], ["Mg", 0.7062, 0.054, 0.3661], ["O", 0.2572, 0.4099, 0.681], ["Mg", 0.9368, 0.0178, 0.377], ["O", 0.221, 0.3348, 0.5307], ["La", 0.4635, 0.887, 0.4644], ["La", 0.9554, 0.699, 0.3148], ["La", 0.9521, 0.7595, 0.7814], ["O", 0.2783, 0.2037, 0.7809], ["O", 0.0574, 0.9489, 0.8256], ["O", 0.0213, 0.9344, 0.3399], ["Mg", 0.9394, 0.0495, 0.5752], ["Mg", 0.4012, 0.1328, 0.7639], ["Mg", 0.191, 0.7625, 0.548], ["Mg", 0.0024, 0.6067, 0.6389], ["Mg", 0.2732, 0.028, 0.2815], ["Mg", 0.9666, 0.8157, 0.5255], ["La", 0.181, 0.9613, 0.4118], ["Mg", 0.8036, 0.2926, 0.6328], ["O", 0.2745, 0.8973, 0.6008], ["O", 0.3379, 0.1315, 0.3474], ["O", 0.92, 0.5121, 0.2558], ["Mg", 0.2905, 0.8161, 0.8403], ["Mg", 0.4823, 0.1791, 0.6664], ["O", 0.9982, 0.6913, 0.5714], ["Mg", 0.1515, 0.1632, 0.4945], ["La", 0.6251, 0.7625, 0.5584], ["Mg", 0.8343, 0.0611, 0.4612], ["O", 0.2175, 0.1588, 0.2529], ["O", 0.0821, 0.0139, 0.5455], ["La", 0.5982, 0.9589, 0.2502], ["Mg", 0.6745, 0.1075, 0.553], ["O", 0.341, 0.7277, 0.6989], ["O", 0.5312, 0.7194, 0.472], ["Mg", 0.3751, 0.3261, 0.8392], ["La", 0.5237, 0.3091, 0.4424], ["O", 0.7113, 0.8877, 0.3001], ["La", 0.1345, 0.9639, 0.6422], ["O", 0.8823, 0.8922, 0.6187], ["O", 0.3959, 0.4832, 0.796], ["O", 0.7729, 0.4598, 0.4601], ["O", 0.8053, 0.1988, 0.4169], ["O", 0.6236, 0.5728, 0.6079], ["Mg", 0.0819, 0.0764, 0.772], ["Mg", 0.232, 0.0239, 0.8581], ["La", 0.8374, 0.0271, 0.6917], ["O", 0.8405, 0.7532, 0.2513], ["La", 0.5269, 0.7254, 0.743], ["Mg", 0.659, 0.7115, 0.2583], ["O", 0.2114, 0.8678, 0.8988], ["Mg", 0.7662, 0.3873, 0.7209], ["O", 0.1994, 0.619, 0.8731], ["La", 0.2726, 0.3089, 0.3348], ["O", 0.5114, 0.3533, 0.5332], ["O", 0.2094, 0.4507, 0.2828], ["Mg", 0.2995, 0.5703, 0.8259], ["O", 0.5285, 0.7422, 0.2177], ["O", 0.8547, 0.2783, 0.7057], ["Mg", 0.524, 0.1407, 0.3328], ["La", 0.0819, 0.6167, 0.4417], ["O", 0.0501, 0.7528, 0.6879], ["O", 0.4006, 0.7157, 0.3173], ["La", 0.6032, 0.0117, 0.8268], ["O", 0.2062, 0.4088, 0.3926], ["Mg", 0.2218, 0.5617, 0.3489], ["O", 0.8173, 0.3139, 0.5562], ["O", 0.302, 0.1522, 0.4653], ["O", 0.7941, 0.0321, 0.5319], ["O", 0.4246, 0.993, 0.2793], ["O", 0.3421, 0.1778, 0.6228], ["La", 0.7397, 0.4921, 0.5548], ["La", 0.5811, 0.725, 0.3758], ["La", 0.33, 0.5171, 0.4665], ["O", 0.6771, 0.9525, 0.7615], ["O", 0.1167, 0.8747, 0.2506], ["O", 0.5643, 0.3826, 0.835], ["La", 0.3818, 0.0967, 0.5421], ["O", 0.608, 0.1426, 0.6249], ["O", 0.947, 0.6216, 0.8685], ["Mg", 0.275, 0.5756, 0.6521], ["Mg", 0.5571, 0.4504, 0.7665], ["O", 0.5201, 0.5466, 0.2938], ["Mg", 0.8023, 0.6473, 0.4434], ["La", 0.06, 0.3976, 0.5538], ["Mg", 0.606, 0.4847, 0.3435], ["O", 0.7257, 0.1794, 0.3106], ["O", 0.8595, 0.1168, 0.2244], ["O", 0.4736, 0.4635, 0.4006], ["Mg", 0.7973, 0.3028, 0.478], ["O", 0.5112, 0.9852, 0.3792], ["O", 0.5226, 0.9136, 0.5538], ["O", 0.9581, 0.1933, 0.6228], ["O", 0.4341, 0.7718, 0.8194], ["O", 0.0008, 0.3911, 0.4691], ["Mg", 0.2281, 0.3559, 0.7539], ["O", 0.4024, 0.0262, 0.8242], ["H", 0.8838, 0.1414, 0.1891], ["H", 0.2494, 0.2074, 0.2212], ["H", 0.8738, 0.5202, 0.2263], ["H", 0.1159, 0.8276, 0.22], ["H", 0.2116, 0.1935, 0.9148], ["H", 0.1713, 0.6202, 0.9076], ["H", 0.2719, 0.8904, 0.9273], ["H", 0.012, 0.6932, 0.8902]]}, "definitions": "The barrier for holes is the channel's valence edge less the insulator's, and that for electrons is the insulator's conduction edge less the channel's. By our own rule, the glass's valence edge passes over one filled level for every 20 anions, which in oxides usually puts it 0.2 to 0.7 eV under the highest, and with nitrogen can put it further. Its conduction edge passes over up to as many empty levels that are spread over fewer than ten atoms.", "run_times": ["r²SCAN and HSE06 on the channel in our DFT code, 2 runs (3 to 12 atoms): 10 to 58 s each on 16 vCPUs (AMD EPYC).", "melt, quench and vibrations of the glass with PET-MAD, 6 runs (110 atoms): 2,169 to 2,348 s each on 4 vCPUs (AMD EPYC).", "r²SCAN relaxation of the glass in our DFT code, 6 runs (110 atoms): 108 to 551 s each on 16 vCPUs (AMD EPYC).", "levels of the glass in our DFT code, once with HSE06 and twice with dielectric-dependent PBE0, 6 runs (110 atoms): 311 to 497 s each on 16 vCPUs (AMD EPYC).", "melt and quench of the film with PET-MAD, 16 runs (144 atoms): 2,261 to 2,611 s each on 4 vCPUs (AMD EPYC).", "relaxation of the sheet on the film with PET-MAD and D3, 16 runs (180 atoms): 464 to 1,614 s each on 4 vCPUs (AMD EPYC).", "r²SCAN+rVV10 relaxation of the stack in our DFT code, 16 runs (180 atoms): 114 to 231 s each on 16 vCPUs (AMD EPYC)."]}